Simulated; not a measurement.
{"formula": "La2CuInS5", "space_group": "Pnma", "property": "lattice thermal conductivity", "of": {"temperature_K": 600}, "method": {"name": "the phonons' Boltzmann equation with three-phonon, four-phonon and isotope scattering, and wave-like tunnelling between branches, on forces from r²SCAN", "program": "The DFT code, phono3py 4.13 and FourPhonon 1.3, with our own scripts for the force constants", "known_error": "In our tests near 300 K, some in PBEsol, crystals that were too anharmonic for this method or had imaginary modes came out at 0.3 to 4 times the measured value."}, "notes": ["The crystal is taken as perfectly ordered, and any mixing of its elements on one kind of site, as in a solid solution, would usually lower the conductivity, and greatly if their masses differ widely.", "An element's sites are numbered in the order in which the structure lists them.", "Wavevectors q are in the reciprocal axes of the conventional cell.", "The remaining notes are on the crystal's structure and ground state.", "r²SCAN puts Cu's and Ag's filled d levels too high, so such a compound's gap is typically 0.6 to 1.1 eV too narrow, and can close."], "caution": "Some of these results are doubtful; see the notes after them.", "values": {"conductivity_W_per_m_K": null}, "structure": {"cell": {"a": 11.605, "b": 3.963, "c": 16.915}, "sites": [["La", "4c", 0.0194, 0.25, 0.1784], ["La", "4c", 0.364, 0.25, 0.0925], ["Cu", "4c", 0.4134, 0.25, 0.4986], ["In", "4c", 0.3052, 0.25, 0.8609], ["S", "4c", 0.0127, 0.25, 0.694], ["S", "4c", 0.1018, 0.25, 0.9278], ["S", "4c", 0.1132, 0.25, 0.4617], ["S", "4c", 0.2594, 0.25, 0.273], ["S", "4c", 0.3182, 0.25, 0.6154]], "relaxed_in": "r²SCAN", "starting_structure": "a calculated one from the Materials Project"}, "ground_state": {"method": "r²SCAN", "program": "dft", "energy_above_hull_meV_per_atom": 0, "magnetic_order": "none"}, "notes_on_the_results": {"notes": ["The conductivity isn't settled, since at 600 K the calculated widths of its phonons are on average 11.3% of their frequencies, and we trust this perturbation theory only up to 8%. Without four-phonon scattering, whose calculated rates are unsure once they are so high, the mean width would be 6.9%. The fitted force constants give no imaginary phonon.", "The solution itself came to 0.75 W/(m K), as a mean over directions. That and the figures below may be far off, and count as no values. In our tests, crystals that were too anharmonic mostly came out at 0.4 to 0.9 times their measured conductivities, but CuI at 4 times. The force constants were fitted to the forces in 40 randomly displaced supercells, with Born charges found by perturbation theory with r²SCAN.", "By direction, the solution came to 0.68 W/(m K) along a, 0.97 along b and 0.61 along c.", "The heat capacity is 1.88 MJ/(m³ K). In displacements as large as classical thermal motion's, the cubic forces are 26% of the harmonic ones. The strongest bonds set that figure, which says little of a loosely held atom. Over all the modes, most of which carry little heat, the phonons' widths are on average 11.3% of their frequencies, and would be 6.9% without four-phonon scattering. Four-phonon collisions make 22% of the scattering of those that carry the heat.", "Half of the heat is carried by phonons below 39 cm⁻¹, and nine tenths below 128, in a spectrum that reaches 330. Half is carried by free paths of over 7.3 nm, in modes that hold 0.49% of the heat capacity. Half is carried by phonons that are faster than 2.3 km/s, and half by those that live longer than 3.2 ps. These medians follow whichever modes still carry the heat, so more scattering can raise them.", "By frequency, in steps of 20 cm⁻¹ from zero, the shares of the heat are 8, 43, 21, 5, 7, 6, 3 and 3%, with 5% above 160. By branch, counted from the lowest at each wavevector, the first 6 carry 19, 21, 15, 3, 9 and 3%, and the other 102 together 30%.", "These are the 8 modes with the largest shares of the heat on this mesh of 165 wavevectors, each with its number of equivalent wavevectors, its frequency, speed and lifetime, and their joint share: branch 3 at q = (1/5, 0, 0), ×2, 27 cm⁻¹, 4.5 km/s, 13 ps, 5.9%; branch 3 at q = (0, 1/11, 0), ×2, 41 cm⁻¹, 4.8 km/s, 5.8 ps, 4.6%; branch 5 at q = (0, 0, 1/3), ×2, 31 cm⁻¹, 3.9 km/s, 8.2 ps, 3.7%; branch 2 at q = (1/5, 1/11, 1/3), ×8, 30 cm⁻¹, 2.4 km/s, 6.8 ps, 3.5%; branch 1 at q = (1/5, 0, 1/3), ×4, 21 cm⁻¹, 2.4 km/s, 13 ps, 3.5%; branch 2 at q = (0, 1/11, 1/3), ×4, 27 cm⁻¹, 2.5 km/s, 9.4 ps, 3.0%; branch 2 at q = (1/5, 0, 0), ×2, 16 cm⁻¹, 2.7 km/s, 17 ps, 2.9%; branch 2 at q = (1/5, 1/11, 0), ×4, 26 cm⁻¹, 2.6 km/s, 8.1 ps, 2.8%. The modes nearest Γ also stand for the longer waves that the mesh misses, so their shares, and those of the lowest frequencies, depend on the mesh. The four-phonon rates are sampled at random, so the lifetime and share of a mode that is scattered mostly that way can be far off.", "It would be 22% higher without four-phonon scattering, the same with one isotope of each element, and the same by relaxation times, which treat every collision as resisting the flow. Tunnelling between modes gives 44% of it, or 0.33 W/(m K), which is left out of the shares of the heat above. Our own correction for the longest sound waves, which phono3py's mesh samples poorly, gives 10% of the conductivity. In grains of 100 nm, whose walls scatter every phonon, it is 0.69 W/(m K), or 92% as much. That includes 0.33 W/(m K) of tunnelling, which was calculated again with the walls' scattering added to the modes' widths. Of the heat in those grains, tunnelling aside, half is carried below 41 cm⁻¹ and nine tenths below 138, and the lowest three branches carry 50%. With tunnelling, the conductivity within such a grain is 0.61 W/(m K) along a, 0.91 along b and 0.56 along c. Tunnelling isn't calculated again for the mean values without four-phonon scattering and with one isotope of each element, but is held at 0.33 W/(m K).", "By the fitted force constants, the lowest optical mode at Γ is 38 cm⁻¹, moving the atoms mostly along b, with 37% of its kinetic energy on La (26% on La1 and 11% on La2), 27% on In, 19% on S and 18% on Cu; and the lowest mode of the waves that double the cell, at q = (0, 0, 1/2), is 23 cm⁻¹, moving the atoms mostly along a, with 47% of its kinetic energy on La (24% on La2 and 23% on La1), 24% on S, 18% on In and 10% on Cu. Under 40 cm⁻¹ the fit can be off by tens of cm⁻¹, and can hide a weak instability. A mode can be low because its atoms are heavy, so these shares needn't show which atom is held most loosely.", "At 600 K its phonons are strongly damped. Heat then also shifts their frequencies, which is left out, and can change the value by a third or more.", "A separate calculation of its harmonic spectrum, by frozen waves, found no imaginary mode at its own wavevectors."]}, "run_times": {"this_property": ["Drawing of randomly displaced supercells: 2 s on 4 vCPUs (AMD EPYC).", "r²SCAN single point, 44 runs: from 20 s (108 atoms, 4 k-points) to 4.5 min (180 atoms, 2×2×2 k-mesh) on 16 vCPUs, summing to 34 min.", "r²SCAN DFPT permittivity and Born charges with their ground state (36 atoms, 32 k-points, further k-points of its own for the field's response): 2.1 min on 16 vCPUs (AMD EPYC).", "phono3py and FourPhonon, phonon Boltzmann transport with three-phonon scattering and randomly sampled four-phonon processes, after a fit of force constants to given forces (36 atoms, 165 three-phonon q-points): 11 min on 16 vCPUs (AMD EPYC).", "Together these used 13 vCPU-hours."]}}